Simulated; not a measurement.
{"material": "amorphous La₀.₈Sc₀.₂O₁.₅ on 4H-SiC", "family": "amorphous insulators on GaN and silicon carbide", "design": {"channel": "4H-SiC", "host": "La", "guest": "Sc", "share": 0.2, "nitrogen": 0}, "what": "one periodic stack of amorphous La₀.₈Sc₀.₂O₁.₅ and 4H-SiC(0001), with two interfaces", "formula": "La27Sc7C120H24O63Si120", "method": "Quenched from the melt with the learned potential PET-MAD, and partly relaxed in r²SCAN with the channel's inner planes held. The barriers use this stack's line-up, HSE06 edges for the channel, and dielectric-dependent PBE0 edges for the vibrating glass. The channel is two mirrored halves, whose backs are capped with hydrogen and face each other across a gap.", "check_against_measurements": {"summary": "Barriers for holes were compared with 18 photoemission values from three groups, mostly of simple oxides on GaN. A change of insulator within one group's values was 0.63 eV off, against 1.03 eV for predicting no change, but among the metal oxides alone it was hardly better than predicting no change. Barriers for electrons failed the same check (1.6 eV off, no better than no change), and oxynitrides, the interface's own dipole and the other properties are unchecked.", "properties": {"barrier for holes": {"bar": "missed, with an error in a change of 0.63 eV, where 0.5 was allowed and predicting no change gives 1.03", "least_change_taken_as_resolved": "0.65 eV"}}, "failed": {"barrier for electrons": "an error in a change of 1.63 eV, against a bar of 0.50 and 1.60 for predicting no change"}}, "caveats": ["The hybrid's gaps of these glasses can miss those of real films by about 2 eV either way. Silica's is 9.9 eV against a measured 8.9 (Afanas'ev and Stesmans, 2000), and MgO's barriers on GaN are 2.3 eV for holes and 0.1 for electrons, against a measured 1.2 and 2.8 (Supardan and colleagues, 2019)."], "caution": "Some of these results are doubtful; see the notes after them.", "quench_ps": 13.8, "barriers_ev": {"electrons": -0.215, "holes": 2.403}, "r2scan_gap_at_one_k_point_ev": 1.959, "largest_force_left_ev_angstrom": 0.258, "structure_from_learned_potential": {"lattice_angstrom": [[9.228, 5.328, 0.0], [-9.228, 5.328, 0.0], [0.0, 0.0, 45.942]], "sites_fractional": [["Si", 0.0012, 0.4985, 0.5972], ["Si", 0.1591, 0.828, 0.5954], ["Si", 0.9938, 0.9924, 0.5962], ["Si", 0.1694, 0.3326, 0.5965], ["Si", 0.3345, 0.6725, 0.5967], ["Si", 0.3285, 0.1622, 0.5974], ["Si", 0.5007, 0.5037, 0.5982], ["Si", 0.6655, 0.8379, 0.5965], ["Si", 0.5018, 0.002, 0.5963], ["Si", 0.6693, 0.3311, 0.5972], ["Si", 0.8292, 0.6641, 0.596], ["Si", 0.8418, 0.1656, 0.5952], ["C", 0.1651, 0.6651, 0.5826], ["C", 0.3307, 0.9973, 0.5835], ["C", 0.1636, 0.163, 0.5832], ["C", 0.3345, 0.5024, 0.5837], ["C", 0.4994, 0.8357, 0.5824], ["C", 0.4994, 0.3325, 0.5848], ["C", 0.6648, 0.6679, 0.5833], ["C", 0.8332, 0.9977, 0.5816], ["C", 0.6708, 0.1668, 0.583], ["C", 0.8336, 0.4984, 0.5834], ["C", 0.9956, 0.8294, 0.5819], ["C", 0.0046, 0.3357, 0.5827], ["Si", 0.1662, 0.6661, 0.5416], ["Si", 0.3328, 0.9996, 0.5419], ["Si", 0.166, 0.166, 0.5419], ["Si", 0.3338, 0.5006, 0.5421], ["Si", 0.4999, 0.8338, 0.5416], ["Si", 0.4999, 0.3334, 0.5426], ["Si", 0.666, 0.6668, 0.542], ["Si", 0.8332, 0.9993, 0.5412], ["Si", 0.6674, 0.1667, 0.5418], ["Si", 0.8334, 0.4995, 0.5419], ["Si", 0.999, 0.8326, 0.5413], ["Si", 0.0011, 0.3341, 0.5416], ["C", 0.1667, 0.5, 0.5281], ["C", 0.3333, 0.8333, 0.5281], ["C", 0.1667, 1.0, 0.5281], ["C", 0.3333, 0.3333, 0.5281], ["C", 0.5, 0.6667, 0.5281], ["C", 0.5, 0.1667, 0.5281], ["C", 0.6667, 0.5, 0.5281], ["C", 0.8333, 0.8333, 0.5281], ["C", 0.6667, 1.0, 0.5281], ["C", 0.8333, 0.3333, 0.5281], ["C", 0.0, 0.6667, 0.5281], ["C", 0.0, 0.1667, 0.5281], ["Si", 0.1667, 0.5, 0.4869], ["Si", 0.3333, 0.8333, 0.4869], ["Si", 0.1667, 1.0, 0.4869], ["Si", 0.3333, 0.3333, 0.4869], ["Si", 0.5, 0.6667, 0.4869], ["Si", 0.5, 0.1667, 0.4869], ["Si", 0.6667, 0.5, 0.4869], ["Si", 0.8333, 0.8333, 0.4869], ["Si", 0.6667, 1.0, 0.4869], ["Si", 0.8333, 0.3333, 0.4869], ["Si", 0.0, 0.6667, 0.4869], ["Si", 0.0, 0.1667, 0.4869], ["C", 0.1667, 0.6667, 0.4732], ["C", 0.3333, 0.0, 0.4732], ["C", 0.1667, 0.1667, 0.4732], ["C", 0.3333, 0.5, 0.4732], ["C", 0.5, 0.8333, 0.4732], ["C", 0.5, 0.3333, 0.4732], ["C", 0.6667, 0.6667, 0.4732], ["C", 0.8333, 0.0, 0.4732], ["C", 0.6667, 0.1667, 0.4732], ["C", 0.8333, 0.5, 0.4732], ["C", 0.0, 0.8333, 0.4732], ["C", 0.0, 0.3333, 0.4732], ["Si", 0.1667, 0.6667, 0.4321], ["Si", 0.3333, 0.0, 0.4321], ["Si", 0.1667, 0.1667, 0.4321], ["Si", 0.3333, 0.5, 0.4321], ["Si", 0.5, 0.8333, 0.4321], ["Si", 0.5, 0.3333, 0.4321], ["Si", 0.6667, 0.6667, 0.4321], ["Si", 0.8333, 0.0, 0.4321], ["Si", 0.6667, 0.1667, 0.4321], ["Si", 0.8333, 0.5, 0.4321], ["Si", 0.0, 0.8333, 0.4321], ["Si", 0.0, 0.3333, 0.4321], ["C", 1.0, 0.5, 0.4185], ["C", 0.1667, 0.8333, 0.4185], ["C", 0.0, 0.0, 0.4185], ["C", 0.1667, 0.3333, 0.4185], ["C", 0.3333, 0.6667, 0.4185], ["C", 0.3333, 0.1667, 0.4185], ["C", 0.5, 0.5, 0.4185], ["C", 0.6667, 0.8333, 0.4185], ["C", 0.5, 1.0, 0.4185], ["C", 0.6667, 0.3333, 0.4185], ["C", 0.8333, 0.6667, 0.4185], ["C", 0.8333, 0.1667, 0.4185], ["Si", 1.0, 0.5, 0.3773], ["Si", 0.1667, 0.8333, 0.3773], ["Si", 0.0, 0.0, 0.3773], ["Si", 0.1667, 0.3333, 0.3773], ["Si", 0.3333, 0.6667, 0.3773], ["Si", 0.3333, 0.1667, 0.3773], ["Si", 0.5, 0.5, 0.3773], ["Si", 0.6667, 0.8333, 0.3773], ["Si", 0.5, 1.0, 0.3773], ["Si", 0.6667, 0.3333, 0.3773], ["Si", 0.8333, 0.6667, 0.3773], ["Si", 0.8333, 0.1667, 0.3773], ["C", 0.1667, 0.6667, 0.3635], ["C", 0.3333, 0.0, 0.3635], ["C", 0.1667, 0.1667, 0.3635], ["C", 0.3333, 0.5, 0.3635], ["C", 0.5, 0.8333, 0.3635], ["C", 0.5, 0.3333, 0.3635], ["C", 0.6667, 0.6667, 0.3635], ["C", 0.8333, 0.0, 0.3635], ["C", 0.6667, 0.1667, 0.3635], ["C", 0.8333, 0.5, 0.3635], ["C", 0.0, 0.8333, 0.3635], ["C", 0.0, 0.3333, 0.3635], ["H", 0.1667, 0.6667, 0.3403], ["H", 0.3333, 0.0, 0.3403], ["H", 0.1667, 0.1667, 0.3403], ["H", 0.3333, 0.5, 0.3403], ["H", 0.5, 0.8333, 0.3403], ["H", 0.5, 0.3333, 0.3403], ["H", 0.6667, 0.6667, 0.3403], ["H", 0.8333, 0.0, 0.3403], ["H", 0.6667, 0.1667, 0.3403], ["H", 0.8333, 0.5, 0.3403], ["H", 0.0, 0.8333, 0.3403], ["H", 0.0, 0.3333, 0.3403], ["Si", 0.0001, 0.5063, 0.9997], ["Si", 0.1682, 0.8364, 0.0002], ["Si", 0.9968, 0.9983, 0.9976], ["Si", 0.1675, 0.333, 0.9993], ["Si", 0.3318, 0.6676, 0.9997], ["Si", 0.3344, 0.1654, 0.9998], ["Si", 0.5006, 0.5, 0.0007], ["Si", 0.661, 0.8251, 0.001], ["Si", 0.5097, 0.0031, 0.9997], ["Si", 0.672, 0.335, 0.0002], ["Si", 0.8284, 0.6643, 0.0006], ["Si", 0.8395, 0.1779, 0.0001], ["C", 0.1678, 0.6698, 0.0136], ["C", 0.3383, 0.0015, 0.013], ["C", 0.1655, 0.1642, 0.0125], ["C", 0.3336, 0.5008, 0.0131], ["C", 0.4985, 0.8321, 0.014], ["C", 0.501, 0.3329, 0.0132], ["C", 0.6644, 0.6639, 0.0151], ["C", 0.831, 0.0006, 0.0118], ["C", 0.6705, 0.1698, 0.0142], ["C", 0.8337, 0.5012, 0.0144], ["C", 0.9987, 0.8341, 0.013], ["C", 0.0054, 0.3402, 0.0138], ["Si", 0.1669, 0.6671, 0.0547], ["Si", 0.3344, 0.0004, 0.0545], ["Si", 0.1661, 0.1658, 0.0543], ["Si", 0.3332, 0.5002, 0.0546], ["Si", 0.4994, 0.833, 0.0549], ["Si", 0.5002, 0.3332, 0.0547], ["Si", 0.6661, 0.666, 0.0555], ["Si", 0.8331, 0.0002, 0.0541], ["Si", 0.6673, 0.1672, 0.055], ["Si", 0.8335, 0.5001, 0.055], ["Si", 0.9998, 0.8338, 0.0544], ["Si", 0.001, 0.3348, 0.0547], ["C", 0.1667, 0.5, 0.0684], ["C", 0.3333, 0.8333, 0.0684], ["C", 0.1667, 1.0, 0.0684], ["C", 0.3333, 0.3333, 0.0684], ["C", 0.5, 0.6667, 0.0684], ["C", 0.5, 0.1667, 0.0684], ["C", 0.6667, 0.5, 0.0684], ["C", 0.8333, 0.8333, 0.0684], ["C", 0.6667, 1.0, 0.0684], ["C", 0.8333, 0.3333, 0.0684], ["C", 0.0, 0.6667, 0.0684], ["C", 0.0, 0.1667, 0.0684], ["Si", 0.1667, 0.5, 0.1096], ["Si", 0.3333, 0.8333, 0.1096], ["Si", 0.1667, 1.0, 0.1096], ["Si", 0.3333, 0.3333, 0.1096], ["Si", 0.5, 0.6667, 0.1096], ["Si", 0.5, 0.1667, 0.1096], ["Si", 0.6667, 0.5, 0.1096], ["Si", 0.8333, 0.8333, 0.1096], ["Si", 0.6667, 1.0, 0.1096], ["Si", 0.8333, 0.3333, 0.1096], ["Si", 0.0, 0.6667, 0.1096], ["Si", 0.0, 0.1667, 0.1096], ["C", 0.1667, 0.6667, 0.1233], ["C", 0.3333, 0.0, 0.1233], ["C", 0.1667, 0.1667, 0.1233], ["C", 0.3333, 0.5, 0.1233], ["C", 0.5, 0.8333, 0.1233], ["C", 0.5, 0.3333, 0.1233], ["C", 0.6667, 0.6667, 0.1233], ["C", 0.8333, 0.0, 0.1233], ["C", 0.6667, 0.1667, 0.1233], ["C", 0.8333, 0.5, 0.1233], ["C", 0.0, 0.8333, 0.1233], ["C", 0.0, 0.3333, 0.1233], ["Si", 0.1667, 0.6667, 0.1644], ["Si", 0.3333, 0.0, 0.1644], ["Si", 0.1667, 0.1667, 0.1644], ["Si", 0.3333, 0.5, 0.1644], ["Si", 0.5, 0.8333, 0.1644], ["Si", 0.5, 0.3333, 0.1644], ["Si", 0.6667, 0.6667, 0.1644], ["Si", 0.8333, 0.0, 0.1644], ["Si", 0.6667, 0.1667, 0.1644], ["Si", 0.8333, 0.5, 0.1644], ["Si", 0.0, 0.8333, 0.1644], ["Si", 0.0, 0.3333, 0.1644], ["C", 1.0, 0.5, 0.178], ["C", 0.1667, 0.8333, 0.178], ["C", 0.0, 0.0, 0.178], ["C", 0.1667, 0.3333, 0.178], ["C", 0.3333, 0.6667, 0.178], ["C", 0.3333, 0.1667, 0.178], ["C", 0.5, 0.5, 0.178], ["C", 0.6667, 0.8333, 0.178], ["C", 0.5, 1.0, 0.178], ["C", 0.6667, 0.3333, 0.178], ["C", 0.8333, 0.6667, 0.178], ["C", 0.8333, 0.1667, 0.178], ["Si", 1.0, 0.5, 0.2192], ["Si", 0.1667, 0.8333, 0.2192], ["Si", 0.0, 0.0, 0.2192], ["Si", 0.1667, 0.3333, 0.2192], ["Si", 0.3333, 0.6667, 0.2192], ["Si", 0.3333, 0.1667, 0.2192], ["Si", 0.5, 0.5, 0.2192], ["Si", 0.6667, 0.8333, 0.2192], ["Si", 0.5, 1.0, 0.2192], ["Si", 0.6667, 0.3333, 0.2192], ["Si", 0.8333, 0.6667, 0.2192], ["Si", 0.8333, 0.1667, 0.2192], ["C", 0.1667, 0.6667, 0.2329], ["C", 0.3333, 0.0, 0.2329], ["C", 0.1667, 0.1667, 0.2329], ["C", 0.3333, 0.5, 0.2329], ["C", 0.5, 0.8333, 0.2329], ["C", 0.5, 0.3333, 0.2329], ["C", 0.6667, 0.6667, 0.2329], ["C", 0.8333, 0.0, 0.2329], ["C", 0.6667, 0.1667, 0.2329], ["C", 0.8333, 0.5, 0.2329], ["C", 0.0, 0.8333, 0.2329], ["C", 0.0, 0.3333, 0.2329], ["H", 0.1667, 0.6667, 0.2562], ["H", 0.3333, 0.0, 0.2562], ["H", 0.1667, 0.1667, 0.2562], ["H", 0.3333, 0.5, 0.2562], ["H", 0.5, 0.8333, 0.2562], ["H", 0.5, 0.3333, 0.2562], ["H", 0.6667, 0.6667, 0.2562], ["H", 0.8333, 0.0, 0.2562], ["H", 0.6667, 0.1667, 0.2562], ["H", 0.8333, 0.5, 0.2562], ["H", 0.0, 0.8333, 0.2562], ["H", 0.0, 0.3333, 0.2562], ["La", 0.2333, 0.9083, 0.7904], ["O", 0.7902, 0.3563, 0.7914], ["O", 0.0771, 0.9868, 0.7744], ["O", 0.3306, 0.6672, 0.9632], ["La", 0.6638, 0.1004, 0.7974], ["O", 0.459, 0.8999, 0.8161], ["La", 0.0798, 0.4327, 0.9298], ["O", 0.1351, 0.6575, 0.8052], ["O", 0.5006, 0.4962, 0.9642], ["La", 0.9766, 0.8987, 0.8623], ["O", 0.3337, 0.4719, 0.9111], ["O", 0.0075, 0.2713, 0.6897], ["O", 0.5057, 0.5126, 0.6342], ["O", 0.6345, 0.084, 0.7473], ["O", 0.9987, 0.5242, 0.9644], ["O", 0.1784, 0.3306, 0.6325], ["Sc", 0.5382, 0.8833, 0.7263], ["La", 0.2122, 0.5176, 0.6649], ["O", 0.8865, 0.6949, 0.6912], ["La", 0.1555, 0.6822, 0.8622], ["O", 0.9741, 0.4281, 0.8782], ["O", 0.9648, 0.159, 0.9066], ["O", 0.7294, 0.8954, 0.7106], ["O", 0.3766, 0.6667, 0.7092], ["La", 0.9519, 0.2209, 0.8568], ["O", 0.4616, 0.1445, 0.7904], ["O", 0.574, 0.7842, 0.7636], ["O", 0.3109, 0.1249, 0.6913], ["La", 0.9774, 0.7239, 0.9322], ["Sc", 0.5175, 0.333, 0.9449], ["Sc", 0.9803, 0.6539, 0.6562], ["O", 0.8676, 0.1655, 0.63], ["O", 0.6434, 0.7972, 0.9657], ["O", 0.5473, 0.8176, 0.912], ["O", 0.9663, 0.5233, 0.7401], ["O", 0.6648, 0.8523, 0.6315], ["La", 0.583, 0.4005, 0.794], ["La", 0.3193, 0.9255, 0.6654], ["O", 0.5083, 0.0158, 0.632], ["La", 0.3797, 0.4401, 0.8618], ["O", 0.8244, 0.6583, 0.6319], ["La", 0.7158, 0.155, 0.662], ["La", 0.7047, 0.7387, 0.6674], ["O", 0.3331, 0.6875, 0.6321], ["O", 0.3958, 0.4575, 0.8057], ["O", 0.8082, 0.9651, 0.8454], ["Sc", 0.7889, 0.5387, 0.7204], ["O", 0.5558, 0.3718, 0.8442], ["La", 0.8732, 0.2632, 0.7294], ["La", 0.4711, 0.5463, 0.7374], ["O", 0.5198, 0.0042, 0.6937], ["La", 0.1002, 0.1366, 0.6644], ["O", 0.1936, 0.4944, 0.7586], ["La", 0.7368, 0.3953, 0.8752], ["La", 0.3683, 0.6606, 0.7988], ["La", 0.7649, 0.0046, 0.9386], ["Sc", 0.0086, 0.4691, 0.7866], ["La", 0.4545, 0.1434, 0.7325], ["O", 0.5339, 0.0041, 0.9645], ["O", 0.3416, 0.1686, 0.9634], ["O", 0.6878, 0.1647, 0.856], ["O", 0.8885, 0.6603, 0.8784], ["O", 0.8536, 0.2027, 0.965], ["O", 0.1418, 0.6759, 0.6856], ["O", 0.1577, 0.6709, 0.9123], ["O", 0.8118, 0.6572, 0.9658], ["O", 0.6932, 0.3255, 0.7054], ["La", 0.5077, 0.3365, 0.6637], ["O", 0.1246, 0.949, 0.9037], ["O", 0.6757, 0.3244, 0.6334], ["Sc", 0.1902, 0.652, 0.7287], ["O", 0.9878, 0.997, 0.9614], ["O", 0.9178, 0.1348, 0.7639], ["O", 0.0063, 0.5022, 0.6336], ["O", 0.585, 0.5231, 0.6976], ["O", 0.982, 0.9742, 0.6318], ["La", 0.5648, 0.8886, 0.8623], ["O", 0.1972, 0.1979, 0.8615], ["O", 0.1353, 0.8131, 0.6311], ["O", 0.1679, 0.3282, 0.9638], ["O", 0.4998, 0.2805, 0.9027], ["O", 0.0605, 0.3471, 0.8127], ["O", 0.3917, 0.3123, 0.7525], ["O", 0.1721, 0.8439, 0.9647], ["O", 0.3593, 0.6441, 0.8507], ["La", 0.1676, 0.1602, 0.9262], ["O", 0.7152, 0.602, 0.7544], ["Sc", 0.4679, 0.6381, 0.9385], ["La", 0.3537, 0.8859, 0.9306], ["La", 0.1664, 0.2484, 0.7813], ["O", 0.3755, 0.9167, 0.8798], ["O", 0.6751, 0.3354, 0.9645], ["O", 0.3169, 0.1524, 0.6333], ["La", 0.8349, 0.8842, 0.7552], ["La", 0.3764, 0.1098, 0.86], ["O", 0.3171, 0.8526, 0.7442], ["O", 0.167, 0.9053, 0.8392]]}, "structure_after_r2scan": {"lattice_angstrom": [[9.228, 5.328, 0.0], [-9.228, 5.328, 0.0], [0.0, 0.0, 45.942]], "sites_fractional": [["Si", 0.0013, 0.4992, 0.5966], ["Si", 0.1579, 0.8278, 0.5954], ["Si", 0.9936, 0.9944, 0.5964], ["Si", 0.168, 0.3314, 0.5964], ["Si", 0.3341, 0.6707, 0.597], ["Si", 0.3293, 0.1623, 0.597], ["Si", 0.5002, 0.4999, 0.5983], ["Si", 0.6661, 0.838, 0.5965], ["Si", 0.5022, 0.0018, 0.596], ["Si", 0.6716, 0.3319, 0.5969], ["Si", 0.8298, 0.6644, 0.5957], ["Si", 0.8399, 0.1695, 0.5949], ["C", 0.1663, 0.666, 0.5826], ["C", 0.3307, 0.9966, 0.5836], ["C", 0.1639, 0.163, 0.5831], ["C", 0.3345, 0.5012, 0.5841], ["C", 0.4996, 0.8345, 0.5827], ["C", 0.5001, 0.3317, 0.5845], ["C", 0.6642, 0.6675, 0.5836], ["C", 0.8326, 0.9995, 0.582], ["C", 0.669, 0.1665, 0.5824], ["C", 0.8345, 0.4998, 0.5829], ["C", 0.9955, 0.8309, 0.582], ["C", 0.0046, 0.3364, 0.5823], ["Si", 0.1665, 0.6662, 0.5417], ["Si", 0.3327, 0.9992, 0.542], ["Si", 0.166, 0.1658, 0.5419], ["Si", 0.3338, 0.5004, 0.5423], ["Si", 0.4999, 0.8335, 0.5417], ["Si", 0.4999, 0.3331, 0.5425], ["Si", 0.6659, 0.6668, 0.5421], ["Si", 0.8331, 0.9995, 0.5414], ["Si", 0.667, 0.1664, 0.5416], ["Si", 0.8336, 0.4997, 0.5418], ["Si", 0.999, 0.8329, 0.5414], ["Si", 0.0012, 0.3343, 0.5415], ["C", 0.1667, 0.5, 0.5281], ["C", 0.3333, 0.8333, 0.5281], ["C", 0.1667, 1.0, 0.5281], ["C", 0.3333, 0.3333, 0.5281], ["C", 0.5, 0.6667, 0.5281], ["C", 0.5, 0.1667, 0.5281], ["C", 0.6667, 0.5, 0.5281], ["C", 0.8333, 0.8333, 0.5281], ["C", 0.6667, 1.0, 0.5281], ["C", 0.8333, 0.3333, 0.5281], ["C", 0.0, 0.6667, 0.5281], ["C", 0.0, 0.1667, 0.5281], ["Si", 0.1667, 0.5, 0.4869], ["Si", 0.3333, 0.8333, 0.4869], ["Si", 0.1667, 1.0, 0.4869], ["Si", 0.3333, 0.3333, 0.4869], ["Si", 0.5, 0.6667, 0.4869], ["Si", 0.5, 0.1667, 0.4869], ["Si", 0.6667, 0.5, 0.4869], ["Si", 0.8333, 0.8333, 0.4869], ["Si", 0.6667, 1.0, 0.4869], ["Si", 0.8333, 0.3333, 0.4869], ["Si", 0.0, 0.6667, 0.4869], ["Si", 0.0, 0.1667, 0.4869], ["C", 0.1667, 0.6667, 0.4732], ["C", 0.3333, 0.0, 0.4732], ["C", 0.1667, 0.1667, 0.4732], ["C", 0.3333, 0.5, 0.4732], ["C", 0.5, 0.8333, 0.4732], ["C", 0.5, 0.3333, 0.4732], ["C", 0.6667, 0.6667, 0.4732], ["C", 0.8333, 0.0, 0.4732], ["C", 0.6667, 0.1667, 0.4732], ["C", 0.8333, 0.5, 0.4732], ["C", 0.0, 0.8333, 0.4732], ["C", 0.0, 0.3333, 0.4732], ["Si", 0.1667, 0.6667, 0.4321], ["Si", 0.3333, 0.0, 0.4321], ["Si", 0.1667, 0.1667, 0.4321], ["Si", 0.3333, 0.5, 0.4321], ["Si", 0.5, 0.8333, 0.4321], ["Si", 0.5, 0.3333, 0.4321], ["Si", 0.6667, 0.6667, 0.4321], ["Si", 0.8333, 0.0, 0.4321], ["Si", 0.6667, 0.1667, 0.4321], ["Si", 0.8333, 0.5, 0.4321], ["Si", 0.0, 0.8333, 0.4321], ["Si", 0.0, 0.3333, 0.4321], ["C", 1.0, 0.5, 0.4185], ["C", 0.1667, 0.8333, 0.4185], ["C", 0.0, 0.0, 0.4185], ["C", 0.1667, 0.3333, 0.4185], ["C", 0.3333, 0.6667, 0.4185], ["C", 0.3333, 0.1667, 0.4185], ["C", 0.5, 0.5, 0.4185], ["C", 0.6667, 0.8333, 0.4185], ["C", 0.5, 1.0, 0.4185], ["C", 0.6667, 0.3333, 0.4185], ["C", 0.8333, 0.6667, 0.4185], ["C", 0.8333, 0.1667, 0.4185], ["Si", 1.0, 0.5, 0.3773], ["Si", 0.1667, 0.8333, 0.3773], ["Si", 0.0, 0.0, 0.3773], ["Si", 0.1667, 0.3333, 0.3773], ["Si", 0.3333, 0.6667, 0.3773], ["Si", 0.3333, 0.1667, 0.3773], ["Si", 0.5, 0.5, 0.3773], ["Si", 0.6667, 0.8333, 0.3773], ["Si", 0.5, 1.0, 0.3773], ["Si", 0.6667, 0.3333, 0.3773], ["Si", 0.8333, 0.6667, 0.3773], ["Si", 0.8333, 0.1667, 0.3773], ["C", 0.1667, 0.6667, 0.3635], ["C", 0.3333, 0.0, 0.3635], ["C", 0.1667, 0.1667, 0.3635], ["C", 0.3333, 0.5, 0.3635], ["C", 0.5, 0.8333, 0.3635], ["C", 0.5, 0.3333, 0.3635], ["C", 0.6667, 0.6667, 0.3635], ["C", 0.8333, 0.0, 0.3635], ["C", 0.6667, 0.1667, 0.3635], ["C", 0.8333, 0.5, 0.3635], ["C", 0.0, 0.8333, 0.3635], ["C", 0.0, 0.3333, 0.3635], ["H", 0.1667, 0.6667, 0.3403], ["H", 0.3333, 0.0, 0.3403], ["H", 0.1667, 0.1667, 0.3403], ["H", 0.3333, 0.5, 0.3403], ["H", 0.5, 0.8333, 0.3403], ["H", 0.5, 0.3333, 0.3403], ["H", 0.6667, 0.6667, 0.3403], ["H", 0.8333, 0.0, 0.3403], ["H", 0.6667, 0.1667, 0.3403], ["H", 0.8333, 0.5, 0.3403], ["H", 0.0, 0.8333, 0.3403], ["H", 0.0, 0.3333, 0.3403], ["Si", 0.999, 0.5066, 0.0001], ["Si", 0.1696, 0.8363, 0.0005], ["Si", 0.9966, 0.9965, 0.9979], ["Si", 0.1667, 0.3318, 0.9995], ["Si", 0.331, 0.6665, 1.0], ["Si", 0.3334, 0.1642, 0.9998], ["Si", 0.4998, 0.5002, 0.0009], ["Si", 0.6605, 0.8245, 0.0013], ["Si", 0.5087, 0.0019, 0.9998], ["Si", 0.671, 0.3337, 0.0002], ["Si", 0.827, 0.6626, 0.0006], ["Si", 0.8394, 0.178, 0.9995], ["C", 0.1676, 0.6692, 0.0138], ["C", 0.3384, 0.0016, 0.0132], ["C", 0.165, 0.1633, 0.0126], ["C", 0.3326, 0.4997, 0.0133], ["C", 0.498, 0.8314, 0.014], ["C", 0.5002, 0.3324, 0.013], ["C", 0.6644, 0.6637, 0.0153], ["C", 0.831, 0.0003, 0.0116], ["C", 0.6704, 0.1689, 0.014], ["C", 0.8323, 0.5, 0.0144], ["C", 0.9986, 0.8324, 0.0128], ["C", 0.0046, 0.3398, 0.0135], ["Si", 0.1669, 0.667, 0.0548], ["Si", 0.3346, 0.0004, 0.0545], ["Si", 0.1661, 0.1656, 0.0542], ["Si", 0.333, 0.5, 0.0546], ["Si", 0.4992, 0.8328, 0.0549], ["Si", 0.5001, 0.3331, 0.0546], ["Si", 0.6661, 0.6658, 0.0555], ["Si", 0.8329, 0.0001, 0.054], ["Si", 0.6674, 0.1671, 0.0548], ["Si", 0.8331, 0.4997, 0.055], ["Si", 0.9996, 0.8333, 0.0543], ["Si", 0.0008, 0.3348, 0.0546], ["C", 0.1667, 0.5, 0.0684], ["C", 0.3333, 0.8333, 0.0684], ["C", 0.1667, 1.0, 0.0684], ["C", 0.3333, 0.3333, 0.0684], ["C", 0.5, 0.6667, 0.0684], ["C", 0.5, 0.1667, 0.0684], ["C", 0.6667, 0.5, 0.0684], ["C", 0.8333, 0.8333, 0.0684], ["C", 0.6667, 1.0, 0.0684], ["C", 0.8333, 0.3333, 0.0684], ["C", 0.0, 0.6667, 0.0684], ["C", 0.0, 0.1667, 0.0684], ["Si", 0.1667, 0.5, 0.1096], ["Si", 0.3333, 0.8333, 0.1096], ["Si", 0.1667, 1.0, 0.1096], ["Si", 0.3333, 0.3333, 0.1096], ["Si", 0.5, 0.6667, 0.1096], ["Si", 0.5, 0.1667, 0.1096], ["Si", 0.6667, 0.5, 0.1096], ["Si", 0.8333, 0.8333, 0.1096], ["Si", 0.6667, 1.0, 0.1096], ["Si", 0.8333, 0.3333, 0.1096], ["Si", 0.0, 0.6667, 0.1096], ["Si", 0.0, 0.1667, 0.1096], ["C", 0.1667, 0.6667, 0.1233], ["C", 0.3333, 0.0, 0.1233], ["C", 0.1667, 0.1667, 0.1233], ["C", 0.3333, 0.5, 0.1233], ["C", 0.5, 0.8333, 0.1233], ["C", 0.5, 0.3333, 0.1233], ["C", 0.6667, 0.6667, 0.1233], ["C", 0.8333, 0.0, 0.1233], ["C", 0.6667, 0.1667, 0.1233], ["C", 0.8333, 0.5, 0.1233], ["C", 0.0, 0.8333, 0.1233], ["C", 0.0, 0.3333, 0.1233], ["Si", 0.1667, 0.6667, 0.1644], ["Si", 0.3333, 0.0, 0.1644], ["Si", 0.1667, 0.1667, 0.1644], ["Si", 0.3333, 0.5, 0.1644], ["Si", 0.5, 0.8333, 0.1644], ["Si", 0.5, 0.3333, 0.1644], ["Si", 0.6667, 0.6667, 0.1644], ["Si", 0.8333, 0.0, 0.1644], ["Si", 0.6667, 0.1667, 0.1644], ["Si", 0.8333, 0.5, 0.1644], ["Si", 0.0, 0.8333, 0.1644], ["Si", 0.0, 0.3333, 0.1644], ["C", 1.0, 0.5, 0.178], ["C", 0.1667, 0.8333, 0.178], ["C", 0.0, 0.0, 0.178], ["C", 0.1667, 0.3333, 0.178], ["C", 0.3333, 0.6667, 0.178], ["C", 0.3333, 0.1667, 0.178], ["C", 0.5, 0.5, 0.178], ["C", 0.6667, 0.8333, 0.178], ["C", 0.5, 1.0, 0.178], ["C", 0.6667, 0.3333, 0.178], ["C", 0.8333, 0.6667, 0.178], ["C", 0.8333, 0.1667, 0.178], ["Si", 1.0, 0.5, 0.2192], ["Si", 0.1667, 0.8333, 0.2192], ["Si", 0.0, 0.0, 0.2192], ["Si", 0.1667, 0.3333, 0.2192], ["Si", 0.3333, 0.6667, 0.2192], ["Si", 0.3333, 0.1667, 0.2192], ["Si", 0.5, 0.5, 0.2192], ["Si", 0.6667, 0.8333, 0.2192], ["Si", 0.5, 1.0, 0.2192], ["Si", 0.6667, 0.3333, 0.2192], ["Si", 0.8333, 0.6667, 0.2192], ["Si", 0.8333, 0.1667, 0.2192], ["C", 0.1667, 0.6667, 0.2329], ["C", 0.3333, 0.0, 0.2329], ["C", 0.1667, 0.1667, 0.2329], ["C", 0.3333, 0.5, 0.2329], ["C", 0.5, 0.8333, 0.2329], ["C", 0.5, 0.3333, 0.2329], ["C", 0.6667, 0.6667, 0.2329], ["C", 0.8333, 0.0, 0.2329], ["C", 0.6667, 0.1667, 0.2329], ["C", 0.8333, 0.5, 0.2329], ["C", 0.0, 0.8333, 0.2329], ["C", 0.0, 0.3333, 0.2329], ["H", 0.1667, 0.6667, 0.2562], ["H", 0.3333, 0.0, 0.2562], ["H", 0.1667, 0.1667, 0.2562], ["H", 0.3333, 0.5, 0.2562], ["H", 0.5, 0.8333, 0.2562], ["H", 0.5, 0.3333, 0.2562], ["H", 0.6667, 0.6667, 0.2562], ["H", 0.8333, 0.0, 0.2562], ["H", 0.6667, 0.1667, 0.2562], ["H", 0.8333, 0.5, 0.2562], ["H", 0.0, 0.8333, 0.2562], ["H", 0.0, 0.3333, 0.2562], ["La", 0.219, 0.9014, 0.792], ["O", 0.7774, 0.3385, 0.7872], ["O", 0.0702, 0.9738, 0.7708], ["O", 0.3276, 0.6628, 0.9634], ["La", 0.7156, 0.0966, 0.7976], ["O", 0.4879, 0.9077, 0.8134], ["La", 0.0998, 0.455, 0.9317], ["O", 0.1265, 0.6449, 0.8066], ["O", 0.4972, 0.4971, 0.9645], ["La", 0.9591, 0.8978, 0.866], ["O", 0.3357, 0.4782, 0.9117], ["O", 0.0121, 0.2587, 0.6908], ["O", 0.5068, 0.5012, 0.6346], ["O", 0.6192, 0.0658, 0.7496], ["O", 0.9978, 0.5285, 0.9648], ["O", 0.1752, 0.3266, 0.6324], ["Sc", 0.5241, 0.8671, 0.728], ["La", 0.1975, 0.5054, 0.6643], ["O", 0.8678, 0.6738, 0.6913], ["La", 0.1522, 0.6881, 0.8636], ["O", 0.9787, 0.4239, 0.8824], ["O", 0.9354, 0.0697, 0.9005], ["O", 0.7167, 0.8921, 0.7049], ["O", 0.3649, 0.6469, 0.7098], ["La", 0.9551, 0.221, 0.8585], ["O", 0.3898, 0.1387, 0.806], ["O", 0.5775, 0.7714, 0.7612], ["O", 0.3084, 0.1061, 0.6907], ["La", 0.9815, 0.7297, 0.934], ["Sc", 0.5165, 0.3356, 0.9457], ["Sc", 0.9753, 0.6474, 0.656], ["O", 0.8609, 0.1787, 0.6298], ["O", 0.6408, 0.7952, 0.966], ["O", 0.5491, 0.8223, 0.9116], ["O", 0.9588, 0.5089, 0.7393], ["O", 0.6661, 0.8526, 0.6324], ["La", 0.5692, 0.3787, 0.7965], ["La", 0.3159, 0.9115, 0.6642], ["O", 0.5096, 0.0105, 0.6321], ["La", 0.3878, 0.454, 0.8627], ["O", 0.8247, 0.6585, 0.6316], ["La", 0.7083, 0.0543, 0.6623], ["La", 0.6826, 0.7, 0.6665], ["O", 0.3324, 0.6823, 0.6327], ["O", 0.3933, 0.4585, 0.804], ["O", 0.8102, 0.9736, 0.8385], ["Sc", 0.7778, 0.5205, 0.7217], ["O", 0.5729, 0.3995, 0.8462], ["La", 0.8604, 0.2493, 0.7277], ["La", 0.4586, 0.5246, 0.7388], ["O", 0.5071, 0.9885, 0.6952], ["La", 0.1169, 0.134, 0.6646], ["O", 0.1818, 0.4799, 0.76], ["La", 0.7337, 0.3908, 0.8787], ["La", 0.3698, 0.6666, 0.7982], ["La", 0.7629, 0.9993, 0.9394], ["Sc", 0.0009, 0.4603, 0.7856], ["La", 0.4481, 0.1304, 0.7317], ["O", 0.5323, 0.0022, 0.9645], ["O", 0.34, 0.1665, 0.9632], ["O", 0.7038, 0.1734, 0.857], ["O", 0.8858, 0.6605, 0.8824], ["O", 0.8565, 0.2025, 0.9642], ["O", 0.135, 0.671, 0.686], ["O", 0.1673, 0.6839, 0.9131], ["O", 0.8073, 0.6533, 0.9656], ["O", 0.6778, 0.308, 0.709], ["La", 0.5199, 0.3146, 0.6627], ["O", 0.1466, 0.9585, 0.9035], ["O", 0.6839, 0.3287, 0.6323], ["Sc", 0.1832, 0.6362, 0.7289], ["O", 0.9885, 0.9915, 0.9616], ["O", 0.903, 0.1098, 0.7614], ["O", 0.0087, 0.5056, 0.6329], ["O", 0.5662, 0.4961, 0.6983], ["O", 0.9818, 0.9803, 0.6321], ["La", 0.5692, 0.9006, 0.8616], ["O", 0.1973, 0.218, 0.8612], ["O", 0.1295, 0.8109, 0.6312], ["O", 0.166, 0.325, 0.9639], ["O", 0.4975, 0.2781, 0.9039], ["O", 0.0132, 0.3065, 0.8097], ["O", 0.3768, 0.2882, 0.7533], ["O", 0.1785, 0.8473, 0.9649], ["O", 0.3589, 0.6506, 0.8498], ["La", 0.1631, 0.155, 0.9272], ["O", 0.7062, 0.5875, 0.7547], ["Sc", 0.4716, 0.645, 0.939], ["La", 0.3583, 0.9052, 0.9295], ["La", 0.1587, 0.2306, 0.7828], ["O", 0.3759, 0.9226, 0.8771], ["O", 0.6719, 0.3323, 0.9645], ["O", 0.3193, 0.1509, 0.633], ["La", 0.8324, 0.8669, 0.7501], ["La", 0.3578, 0.111, 0.8589], ["O", 0.3112, 0.8275, 0.7476], ["O", 0.1427, 0.8955, 0.8398]]}, "definitions": "The barrier for holes is the channel's valence edge less the insulator's, and that for electrons is the insulator's conduction edge less the channel's. By our own rule, the glass's valence edge passes over one filled level for every 20 anions, which in oxides usually puts it 0.2 to 0.7 eV under the highest, and with nitrogen can put it further. Its conduction edge passes over up to as many empty levels that are spread over fewer than ten atoms.", "notes_on_the_results": {"known_limit": "Against 12 measured cases on GaN and SiC, ten of this method's conduction edges were within about 0.8 eV, as often high as low. MgO's was about 3 eV too low, and that of an oxide of Al and Ti 1.5 eV too high. So a change in the barrier for electrons between insulators was no better than predicting none. "}, "run_times": ["r²SCAN and HSE06 on the channel's crystal (8 atoms): 8 s on 16 vCPUs (Intel Xeon).", "melt, quench and vibrations of the glass with PET-MAD, 6 runs (100 atoms): 1,864 to 2,225 s each on 4 vCPUs (AMD EPYC).", "r²SCAN relaxation of the glass in the DFT code, 6 runs (100 atoms): 293 to 573 s each on 16 vCPUs (AMD EPYC, Intel Xeon).", "levels of the glass in the DFT code, once with HSE06 and twice with dielectric-dependent PBE0, 6 runs (100 atoms): 297 to 589 s each on 16 vCPUs (AMD EPYC, Intel Xeon).", "melt and quench of the insulator on the channel with PET-MAD, 10 runs (265 atoms): 746 to 1,531 s each on 16 vCPUs (AMD EPYC, Intel Xeon).", "r²SCAN relaxation of the stack in the DFT code, 10 runs (361 atoms): 221 to 709 s each on 16 vCPUs (AMD EPYC, Intel Xeon)."]}